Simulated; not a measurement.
{"formula": "Ce2BrCl5", "space_group": "Pm", "property": "magnetic ground state among collinear orders", "method": {"name": "r²SCAN+U (U = 1 eV on Ce)", "program": "dft", "known_error": "On oxides and halides of Ce and uranium we have tested it on only two measured magnets, which are too few to give its error."}, "notes": ["The moments are spins alone, and a site's is that within a sphere whose radius is about 0.4 of its atom's shortest bond.", "A label such as Ce1 counts that element's sites, in the structure's order.", "In our tests on UO₂, CeO₂ and CeF₃, the gap in r²SCAN+U was about 1 to 3 eV too narrow (against the measured gaps in Chen and Kaltsoyannis, J. Phys. Chem. C 126, 11426, 2022; Lukens et al., Chemical Science, 2023; and Itoh et al., Journal of Luminescence, 2009)."], "caution": "Some of these results are doubtful; see the notes after them.", "structure": {"cell": {"a": 7.495, "b": 4.329, "c": 7.634, "beta": 118.55}, "sites": [["Ce", "1a", 0, 0, 0], ["Ce", "1b", 0.3369, 0.5, 0.6682], ["Br", "1a", 0.39, 0, 0.4133], ["Cl", "1a", 0.0626, 0, 0.6364], ["Cl", "1a", 0.5788, 0, 0.9392], ["Cl", "1b", 0.2718, 0.5, 0.0178], ["Cl", "1b", 0.7642, 0.5, 0.7361], ["Cl", "1b", 0.9762, 0.5, 0.2485]], "relaxed_in": "r²SCAN+U (U = 1 eV on Ce)", "starting_structure": "a calculated one from the Open Quantum Materials Database"}, "values": {"magnetic_order": "ferromagnetic", "kind_of_order_is_decided_in_this_method": false, "net_moment_μB_per_formula_unit": 2.0, "magnetisation_T": 0.11, "site_moments_μB": {"Ce1": 0.99, "Ce2": 0.99}, "list_of_orders": [{"order": "spins opposed in all of the Ce1–Ce1 pairs at 4.33 Å, half of the Ce1–Ce2 pairs at 4.86 Å, half at 4.88 Å, half at 4.98 Å and all of the Ce1–Ce1 pairs at 7.50 Å", "energy_meV_per_magnetic_atom": -0.4}, {"order": "spins opposed in all of the Ce1–Ce1 pairs at 4.33 Å, half of the Ce1–Ce2 pairs at 4.86 Å, half at 4.88 Å, half at 4.98 Å and none of the Ce1–Ce1 pairs at 7.50 Å", "energy_meV_per_magnetic_atom": -0.2}, {"order": "parallel spins", "energy_meV_per_magnetic_atom": 0}]}, "ground_state": {"method": "r²SCAN+U", "program": "dft", "energy_above_hull_meV_per_atom": 4}, "notes_on_the_results": {"notes": ["By their coarse meshes of k-points, the list's energies can be several meV off.", "The lowest orders that were compared lie within 1 meV per magnetic atom of each other, so in this method the crystal would order only below about 10 K, if at all, unless other pairs of spins couple more strongly.", "The magnetic order is undecided, since the lowest states are too close to rank with confidence. One of them has opposed spins and no net moment, and the values are for another.", "This is the lowest state found from 11 collinear starts. The list's distances and energies, per Ce, are from rougher runs with fewer k-points, on the structure relaxed from parallel spins. With the full k-points, and relaxed only where that promised a gain, the best other state lies within 0.1 meV per Ce of it. The gap depends on the order: in r²SCAN+U and on the same k-points, another state, with opposed spins and no net moment, has a gap that is 0.06 eV wider. In the rougher runs, an opposed order at −0.4 meV per Ce has a gap in r²SCAN+U that is 0.13 eV wider than parallel spins'. The list leaves out further states, from 0.0 up.", "The electrons with a U may settle in several states, and this is the lowest that a search found in this cell. The orbitals with a U have less symmetry than the starting structure, and the atoms were free to follow. The moment on Ce is the spin alone, without the orbital moment, which opposes the spin and is usually larger. A run that starts from free atoms' orbitals, with high parallel spins, ends instead in another insulating state. That lies 37 meV per atom above the lowest state that a search of the orbitals finds, with both on a starting guess that a learned potential had relaxed and DFT hadn't."]}}